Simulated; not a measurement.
{"formula": "Mn2SnF8", "space_group": "C2/m", "property": "electric field gradients and quadrupole couplings", "method": {"name": "r²SCAN+U (U = 1.7 eV on Mn)", "program": "dft", "known_error": "In our tests on 74 crystals, none a known magnet or with a U, 83 quadrupole couplings lay typically 10% from the measured ones, but small ones can be far off, and in four salts with nearly degenerate d orbitals Fe's Mössbauer splittings were mostly 1.6 to 3 times too large."}, "notes": ["The gradients are for atoms at rest. Vzz is the tensor's principal value of largest size. A coupling is the size of eQVzz/h, for the isotope's tabulated quadrupole moment Q (Stone, IAEA, INDC(NDS)-0833, 2021). A site's number counts its element's sites in the structure's order.", "Spin–orbit coupling is left out, which can move the gradients at and beside Sn. In our tests it moved some heavy elements' by next to nothing, and Bi's in Bi₂Se₃ by over half.", "The gradients are those of the magnetic state, whose order, uneven filling of the orbitals or slight distortion can give a site a gradient or an asymmetry that the structure's symmetry forbids. Where it makes a site's atoms differ, the largest is given. An NQR line leaves out the hyperfine field of that order, which would split it.", "The remaining notes are on the crystal's structure and ground state.", "In our tests on five chlorides and bromides, the gap in r²SCAN with a U was up to 1.5 eV too narrow. We have tested no fluoride, whose gap may be several eV too narrow.", "r²SCAN+U can choose the wrong magnetic order, or give one to a crystal that really has none."], "caution": "Some of these results are doubtful; see the notes after them.", "values": {"sites": {"Mn": {"Vzz_1e21_V_per_m2": -3.57, "asymmetry": 0.46, "Vzz_axis": "towards a neighbouring F", "isotope": "55Mn", "quadrupole_coupling_size_MHz": 28.5, "highest_NQR_line_MHz": 8.23}, "Sn": {"Vzz_1e21_V_per_m2": -4.43, "asymmetry": 0.94}, "F1": {"Vzz_1e21_V_per_m2": 14.0, "asymmetry": 0.08}, "F2": {"Vzz_1e21_V_per_m2": -5.61, "asymmetry": 0.76}, "F3": {"Vzz_1e21_V_per_m2": 12.8, "asymmetry": 0.31}}}, "structure": {"cell": {"a": 9.193, "b": 7.054, "c": 4.43, "beta": 104.09}, "sites": [["Mn", "4i", 0.3584, 0, 0.6703], ["Sn", "2a", 0, 0, 0], ["F", "4i", 0.1388, 0, 0.7296], ["F", "4i", 0.4075, 0, 0.2171], ["F", "8j", 0.1289, 0.1998, 0.2443]], "relaxed_in": "r²SCAN+U (U = 1.7 eV on Mn)", "starting_structure": "a calculated one from the Alexandria database"}, "ground_state": {"method": "r²SCAN+U", "program": "dft", "energy_above_hull_meV_per_atom": 44, "magnetic_order": "antiferromagnetic"}, "notes_on_the_results": {"notes": ["By Löwdin's projections, Mn's d orbitals hold 5.16 electrons, and dxy + dx²−y² − (dxz + dyz)/2 − dz² is −0.02, with z along the axis of Vzz. These counts move charge from anions to cations, so they compare only between sites with like neighbours, and to about 0.03 electron. A positive imbalance makes Vzz more positive, but uneven p orbitals, which aren't counted, often outweigh it.", "Where the asymmetry is near 1, Vzz's sign and axis say little."]}, "run_times": {"this_property": ["r²SCAN+U single point with electric field gradients (22 atoms, 144 k-points, spin-polarised): 34 s on 16 vCPUs (AMD EPYC).", "r²SCAN+U single point (22 atoms, 144 k-points, spin-polarised): 43 s on 16 vCPUs (AMD EPYC).", "Together these used 21 vCPU-minutes."]}}